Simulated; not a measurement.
{"formula": "MgCo2", "space_group": "P6_3/mmc", "property": "phonon-limited electrical resistivity", "method": {"name": "Harmonic phonons and their coupling to each spin's electrons by linear response in PBEsol, without spin–orbit coupling, and then the Boltzmann equation with the spins held in the ground state's order, whose result our own script scales to the converged plasma energies", "program": "dft", "known_error": "It leaves out magnons and disorder of the spins, and in our tests it gave 0.24 to 0.79 times the measured resistivities of seven magnets that are ordered at 300 K, and Fe's current a polarisation of 21%, against 77% measured in a film (arXiv:2412.20531). Those tests had a wider smearing, of Methfessel and Paxton's kind, than this run, whose Gaussian of 0.05 eV we haven't tested against measurements."}, "notes": ["The mesh of phonons stands for a supercell 14 Å wide.", "The resistivity that is given without an axis is the inverse of the conductivity's mean over directions, any mean free path is a mean too, and each plasma energy a root mean square.", "The current is shared between the spins by Ziman's formula, as if only phonons scattered, and no collision flipped a spin.", "Magnons and disorder of the spins are left out. They add to the resistivity and mix the two spins' currents, the more so the nearer the ordering temperature is, which isn't calculated here.", "A magnet's phonons are interpolated plainly, with no correction from the mesh for the Fermi surface, which can put λ a fifth or more off.", "These numbers are for spins that are held in order, which can itself make directions differ. If the real crystal orders only below 300 K, or not at all, then at 300 K its current isn't polarised, and any disordered moments may scatter more than the phonons do.", "It's in PBEsol since the DFT code's linear response in r²SCAN doesn't take magnets.", "The remaining notes are on the crystal's structure and ground state.", "r²SCAN puts the magnetic metals Cr, Fe and Co too low in energy beside many of their compounds, so one that has been made can seem unstable, most of all where that element is among its competing phases.", "r²SCAN can give a metal moments that are too large, or that the real one lacks, and can choose the wrong order."], "caution": "Some of these results are doubtful; see the notes after them.", "values": {"resistivity_300K_microohm_cm": 16, "resistivity_by_axis_300K_microohm_cm": {"a": 14, "c": 20}, "current_weighted_mean_free_path_300K_nm": 14, "currents_spin_polarisation_towards_the_majority_percent": 75, "largest_size_of_that_polarisation_along_any_direction_percent": 76, "carriers_by_spin": {"majority": {"plasma_energy_eV": 3.1, "states_at_fermi_level_per_eV_per_atom": 0.26, "electron_phonon_coupling_lambda": 0.15, "transport_electron_phonon_coupling": 0.17}, "minority": {"plasma_energy_eV": 2.7, "states_at_fermi_level_per_eV_per_atom": 0.92, "electron_phonon_coupling_lambda": 0.91, "transport_electron_phonon_coupling": 0.88}}}, "structure": {"cell": {"a": 4.817, "c": 7.885}, "sites": [["Mg", "4f", "1/3", "2/3", 0.0619], ["Co", "2a", 0, 0, 0], ["Co", "6h", 0.8306, 0.6612, 0.25]], "relaxed_in": "r²SCAN", "starting_structure": "a calculated one from the Materials Project"}, "measured": ["The measured Curie temperature is 321 K, with a change to antiferromagnetic order near 45 K, by magnetic measurements (assessed by the Alloy Phase Diagram Program)."], "ground_state": {"method": "r²SCAN", "program": "dft", "energy_above_hull_meV_per_atom": 24, "magnetic_order": "ferromagnetic"}, "notes_on_the_results": {"notes": ["The values aren't for the structure given, but for the one to which it relaxes again in PBEsol, where its volume is 4.3% smaller. The moments within its atoms' spheres are 27% smaller than the ground state's, and its net moment is 2.46 μB per formula unit, against the ground state's 3.21.", "Any mean free path isn't scaled to the converged plasma energies, and its convergence wasn't checked. With an eighth of the points on the mesh for the Fermi surface, the resistivity differs by up to 8%. For any spin that carries much of the current, the full mesh's density of states is within 3% of the converged one. The phonons' own mesh wasn't refined. The phonons were calculated directly at only some of the wavevectors that would double the primitive cell, so an instability there could be missed. They are only interpolated at q = (0.5, 0, 0) and q = (0.5, 0, 0.5) in the reciprocal axes of the cell that is given.", "The remaining notes are on the crystal's structure and ground state.", "Another structure of this formula, in space group P6_3/mmc too but with its atoms arranged differently, lies 5 meV per atom below the crystal."]}, "run_times": {"this_property": ["PBEsol single point, 2 runs (12 atoms, spin-polarised): 8 s (75 k-points) and 43 s (847 k-points) on 4 vCPUs (AMD EPYC).", "PBEsol relaxation (12 atoms, 320 k-points, spin-polarised, 7 steps): 20 s on 16 vCPUs (AMD EPYC).", "PBEsol DFPT electron–phonon coupling with its ground state and Boltzmann resistivity (12 atoms, 486 k-points, 18-point q-mesh, 3,888-point fine k- and q-mesh, spin-polarised): 3.0 h on 60 vCPUs (Intel Xeon).", "Together these used 181 vCPU-hours."]}}